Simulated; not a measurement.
{"formula": "Rb3AsO3S", "space_group": "P2_1/m", "property": "electric field gradients and quadrupole couplings", "method": {"name": "r²SCAN", "program": "dft", "known_error": "In our tests on 74 crystals, 83 quadrupole couplings of various elements lay typically 10% from the measured ones, and within 25% four times in five, though small ones can be far off."}, "notes": ["The gradients are for atoms at rest. Vzz is the tensor's principal value of largest size. A coupling is the size of eQVzz/h, for the isotope's tabulated quadrupole moment Q (Stone, IAEA, INDC(NDS)-0833, 2021). A site's number counts its element's sites in the structure's order.", "The remaining notes are on the crystal's structure and ground state.", "The gap in r²SCAN is typically 20 to 30% too narrow, by our tests."], "structure": {"cell": {"a": 6.667, "b": 6.127, "c": 9.131, "beta": 100.6}, "sites": [["Rb", "2e", 0.1778, 0.25, 0.0309], ["Rb", "2e", 0.241, 0.25, 0.5085], ["Rb", "2e", 0.7141, 0.25, 0.235], ["As", "2e", 0.8101, 0.25, 0.7097], ["O", "2e", 0.6961, 0.25, 0.5287], ["O", "4f", 0.0424, 0.5252, 0.2502], ["S", "2e", 0.5787, 0.25, 0.8528]], "relaxed_in": "r²SCAN", "starting_structure": "a guess, made by putting other elements into another crystal's structure, and relaxing or resizing it with learned potentials"}, "values": {"sites": {"Rb1": {"Vzz_1e21_V_per_m2": 6.03, "asymmetry": 0.65, "isotope": "87Rb", "quadrupole_coupling_size_MHz": 19.5, "highest_NQR_line_MHz": 10.4}, "Rb2": {"Vzz_1e21_V_per_m2": 3.52, "asymmetry": 0.38, "isotope": "87Rb", "quadrupole_coupling_size_MHz": 11.4, "highest_NQR_line_MHz": 5.82}, "Rb3": {"Vzz_1e21_V_per_m2": -1.98, "asymmetry": 0.56, "isotope": "87Rb", "quadrupole_coupling_size_MHz": 6.38, "highest_NQR_line_MHz": 3.35}, "As": {"Vzz_1e21_V_per_m2": 5.68, "asymmetry": 0.23, "Vzz_axis": "at 72° to its shortest bond (to O)", "isotope": "75As", "quadrupole_coupling_size_MHz": 42.7, "highest_NQR_line_MHz": 21.6}, "O1": {"Vzz_1e21_V_per_m2": 12.4, "asymmetry": 0.03, "isotope": "17O", "quadrupole_coupling_size_MHz": 7.69, "highest_NQR_line_MHz": 2.31}, "O2": {"Vzz_1e21_V_per_m2": 12.2, "asymmetry": 0.06, "isotope": "17O", "quadrupole_coupling_size_MHz": 7.55, "highest_NQR_line_MHz": 2.26}, "S": {"Vzz_1e21_V_per_m2": 17.8, "asymmetry": 0.02, "isotope": "33S", "quadrupole_coupling_size_MHz": 29.8, "highest_NQR_line_MHz": 14.9}}}, "ground_state": {"method": "r²SCAN", "program": "dft", "energy_above_hull_meV_per_atom": 0, "magnetic_order": "none"}, "notes_on_the_results": {"notes": ["By Löwdin's projections, As's p orbital along the axis of Vzz holds 0.82 electrons, and the two across it 0.70 each on average. These counts move charge from anions to cations, so they compare only between sites with like neighbours, and to about 0.03 electron. In our tests an imbalance of under 0.2 electron followed the gradient poorly."]}, "run_times": {"this_property": ["r²SCAN single point with electric field gradients (16 atoms, 96 k-points): 7 s on 16 vCPUs (AMD EPYC).", "r²SCAN single point (16 atoms, 96 k-points): 12 s on 16 vCPUs (Intel Xeon).", "Together these used 5.1 vCPU-minutes."]}}